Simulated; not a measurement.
{"formula": "NaBS2", "space_group": "R-3c", "property": "point defect", "of": {"defect": "S vacancy", "site": ["S", "18e", 0.2354, 0, 0.25]}, "method": {"name": "r²SCAN supercell at one k-point, searched from several starting structures in PBEsol, corrected for its size, and set against HSE06's band edges", "program": "VASP 6.6.1, with our DFT code for the band edges and the permittivity, and pydefect 0.10.1 for the correction", "known_error": "Seven anion vacancies' levels were 0.6 eV from measured ones on average; formation energies were 0.5 eV off for Schottky and Frenkel pairs, nearly all in halides, and a like calculation of neutral oxygen vacancies was 0.8 eV off."}, "notes": ["The remaining notes are on the crystal's structure and ground state.", "The gap in r²SCAN is typically 20 to 30% too narrow, by our tests."], "caution": "Some of these results are doubtful; see the notes after them.", "values": {"host_band_gap_eV": 3.5, "stable_charges": [2, 1, 0, -1], "further_charges_may_be_stable": true, "transition_levels": [{"charges": "+2/+1", "above_valence_band_eV": 0.29, "below_conduction_band_eV": 3.21}, {"charges": "+1/0", "above_valence_band_eV": 1.86, "below_conduction_band_eV": 1.64}, {"charges": "0/-1", "above_valence_band_eV": 3.33, "below_conduction_band_eV": 0.17}], "formation_energy_with_fermi_level_at_valence_band_top_eV": {"+2": 0.89, "+1": 1.17, "0": 3.03, "-1": 6.36}, "formation_energy_with_fermi_level_in_mid_gap_eV": 2.92, "growth_for_these_energies": {"favours_the_defect": "most", "chemical_potentials_from_elements_at_0_K_eV": {"S": -0.78}, "in_equilibrium_with": ["solid Na₃BS₃ from the Materials Project", "solid Na₃B₅S₉ from the Materials Project", "solid Na₄B₉S₉ (structure by analogy)"]}, "opposite_growth": {"chemical_potentials_from_elements_at_0_K_eV": {"S": -0.07}, "in_equilibrium_with": ["solid Na₃BS₃ from the Materials Project", "solid Na₃B₅S₉ from the Materials Project", "solid Na₂B₂S₅ from the Materials Project"], "adds_to_formation_energy_eV": 0.71}, "unpaired_electrons": {"+2": 0, "+1": 1, "0": 0, "-1": 1}, "capture_of_a_carrier": {"charge_before": 0, "captures": "hole", "zero_phonon_line_eV": 1.86, "relaxation_energy_eV": 1.07, "mean_phonon_energy_meV": 56, "huang_rhys_factor": 19.2, "classical_barrier_to_nonradiative_capture_eV": 0.15, "emission_peak_if_radiative_eV": 0.79, "emission_width_at_300_K_eV": 0.65}}, "structure": {"cell": {"a": 15.09, "c": 7.475}, "sites": [["Na", "18e", 0.4624, 0, 0.25], ["B", "18e", 0.1182, 0, 0.25], ["S", "18e", 0.2354, 0, 0.25], ["S", "18e", 0.8764, 0, 0.25]], "relaxed_in": "r²SCAN", "starting_structure": "a measured one from the Crystallography Open Database"}, "ground_state": {"method": "r²SCAN", "program": "our DFT code", "energy_above_hull_meV_per_atom": 3, "magnetic_order": "none"}, "notes_on_the_results": {"notes": ["Charges from +2 to −2 were calculated, in a supercell of 48 atoms whose images lie 10.0 Å apart. There, at one mean-value k-point, away from Γ, VASP relaxed ten defect structures with PBEsol, and then, with r²SCAN, the best at each charge that the defect held. A relaxation stops, often at its first step in the second functional, once it is predicted to gain under 4 meV more in the first or 8 meV in the second, and that gain is counted. One that runs out of steps may have up to 50 meV left. The size correction (after Kumagai and Oba) uses a static permittivity of 7.4 to 9.5 by axis. Of two sites it is on the one that is lowest at a charge of +2, by 0.68 eV in PBEsol. Its other charges were started only there, and on another site its levels may differ.", "Aligned by the mean electrostatic potential, HSE06's valence-band top lies 0.42 eV below r²SCAN's, and its conduction-band bottom 0.21 eV above r²SCAN's, whose gap is 2.87 eV with the supercell's settings. Unless it is said below, a deep level stays put while those edges move, so its depth changes by that edge's shift.", "At a charge of −1 the electron has a wide orbital made of the band's own states, so that electron's energy is counted from the conduction-band bottom, and moves with it from r²SCAN to HSE06.", "At a charge of +2, its nearest B (at first 1.77 Å away) moves about 0.55 Å outwards. At a charge of +1, with one unpaired electron and 77% of the atoms' spin on one B, its nearest B (at first 1.77 Å away) moves about 0.1 Å outwards. At a charge of 0, its nearest B (at first 1.77 Å away) moves about 0.2 Å inwards. At a charge of −1, with one unpaired electron and 39% of the atoms' spin on one B, its nearest B (at first 1.77 Å away) moves about 0.5 Å inwards.", "These energies put the crystal 3 meV per atom above its competing phases of other formulas, which is within the functional's error, so it is taken as level with them, which narrows the chemical potentials' range or fixes them.", "At a charge of 0 the defect can capture a hole from the valence-band top, which frees 1.86 eV. The atoms then move, by 4.9 amu^½ Å in mass-weighted distance, and give 1.07 eV to phonons, so the emission peaks at 0.79 eV. Of that relaxation, 0.27 eV is the correction for the cell's size, mostly for the ions' polarisation beyond it. The motion and its forces are only those within the cell. By the forces that set off that motion, the phonons' mean energy is 56 meV, and so the Huang–Rhys factor is 19. That makes the band 0.57 eV wide at half its height in the cold, and 0.65 eV at 300 K. The two states' parabolas cross 0.15 eV up, which is the classical barrier to capture without light. Any error in HSE06's gap passes into these energies. Stiff modes rule the phonons' mean energy, so the Huang–Rhys factor is a lower bound. In our tests in GaN, this method's emission peaks were 0.15 to 0.9 eV too low.", "That near the valence-band top, and at so high a charge, (+2/+1) may not lie in the gap at all, given the error of the correction for the cell's size.", "A separate search, for the crystal's doping limits, found this defect lower, with a formation energy at the valence-band top of 4.01 eV at a charge of −1 and 7.76 eV at −2, though perhaps on another site. So a stable charge or a level may be missing or wrong here.", "With the Fermi level at the valence-band top, the formation energy is 10.30 eV at a charge of −2. By these runs that charge is never stable, and in a larger cell the defect may not keep it.", "The level (+2/+1) lies inside r²SCAN's own valence band, and would leave the gap if it moved with that edge to HSE06's. HSE06 often makes so wide a gap too narrow, by a few tenths of an eV or, in the widest, by over 2 eV, so levels may lie further from one edge or both than is given, and one just inside the true gap may be missed. The edges' error also passes into the formation energies of charged states, and of those with a shallow or localised carrier."]}, "run_times": {"this_property": ["Our DFT code, r²SCAN single point (24 atoms, 3×3×3 k-mesh): 10 s on 4 vCPUs (Intel Xeon).", "Our DFT code, HSE06 single point with band energies (24 atoms, 3×3×3 k-mesh, bands at 2 k-points): 94 s on 16 vCPUs (Intel Xeon).", "Our DFT code, r²SCAN single point with band energies (24 atoms, 54 k-points, bands at 4 k-points): 15 s on 4 vCPUs (Intel Xeon).", "Our DFT code, r²SCAN DFPT Γ-point phonons, permittivity and Born charges with their ground state (24 atoms, 32 k-points, further k-points of its own for the field's response): 1.8 min on 16 vCPUs (Intel Xeon).", "pydefect, finite-size charge corrections, 15 runs: 2 to 3 s each on 4 vCPUs (AMD EPYC), summing to 31 s.", "Its runs, timed or not, include those on the perfect crystal, and any on an element, but not those behind its hull of competing phases."]}}